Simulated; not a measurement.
{"subject": "Diffusion of one Ni adatom on Si(100)-(2×1), with one OH and one H on each dimer, and every OH on the same side of the row", "series": ["Adatoms on Si(100)-(2×1), with one OH and one H on each dimer, and every OH on the same side of the row, in which the adatom changes"], "substrate": "The cell has H₂₄O₄Si₅₆ and one adatom, in 10.87 × 10.87 Å at 90°, and is 26.5 Å high. The slab was cut from the bulk crystal, with 7 atomic layers and an H-capped back. The lowest 2 layers and their H are held. The best arrangements from annealing with the learned potential PET-MAD-S were at most 0.01 eV lower in DFT. Its lattice constants are r²SCAN+rVV10's. The clean slab was relaxed in each semilocal method, also from one random shake, which found nothing lower by over 0.02 eV.", "method": {"r²SCAN+rVV10": "Plane-wave PAW in our DFT code, with a cutoff of 570 eV (the middle of a smooth one), 2 × 2 k-points shifted off Γ, Gaussian smearing of 0.01 eV extrapolated to zero, and a dipole correction. Spin is collinear, with a free moment. Each site and saddle is converged to 0.03 eV/Å on DFT's own forces, and each saddle's DFT curvature along its path is negative or nearly zero, unless a doubt says otherwise. Forces had an SCF tolerance of 1e-6 eV an atom, which is looser than the default. Each energy had the default, and the program's search for lower electronic states.", "rev-vdW-DF2": "Converged in the same way in the same cell, with a cutoff of 510 eV. Its points began at r²SCAN+rVV10's, and it had no search of its own for other sites or paths.", "PBEsol": "Converged in the same way in the same cell, with a cutoff of 510 eV. Its points began at r²SCAN+rVV10's, and it had no search of its own for other sites or paths.", "HSE06+D3(BJ)": "Single points on r²SCAN+rVV10's structures, at 510 eV, with the search for lower electronic states. D3 has its published weights, under which its coefficients can jump along a path, so the barriers are HSE06's without it. Only each route's highest saddle was repeated.", "search": "The learned potential PET-OMat-S v1.0.0 and then PET-MAD-S v1.6.0, corrected to this case's 340 r²SCAN+rVV10 points, proposed the structures. From 25 unlike places it found 36 sites and traced 204 paths between sites. Exchange with the surface's atoms isn't covered. Every energy here is DFT's, but which sites a saddle joins, and the stability of each point in other directions, rest on that corrected potential. Two uncorrected potentials also relaxed starts on and between the surface's caps. DFT tried 4 proposals of theirs, which gave no site under the lowest until then. Routes that stop at a minimum beneath the surface weren't sought.", "left_out": "The energies have no zero-point or thermal part, and no spin–orbit coupling. The cell is neutral, and the surface has no defects but those named."}, "known_errors": ["Against 87 measured barriers on flat faces, mostly of metals, r²SCAN+rVV10's median error is 26% (0.08 eV), more often too high than too low, which misses our mark of 20%. Between cases that share an adatom or a substrate and differ by over 0.1 eV, it has the right order in 169 of 186 pairs, with a mean error of 47% of the mean difference. The measurements have errors too, and those of different laboratories sometimes differ severalfold. Only 9 of them aren't on metals (Ge(001), Si(001), TiO2(110), graphene), and there the median error is 31% (0.09 eV), or 26% in PBEsol.", "Against 26 measured adsorption energies of metal atoms, nearly all on metals, r²SCAN+rVV10's median error is 26% (0.53 eV; always guessing the measured median gives 15%), and it binds too strongly in 21. That misses our mark of 10%.", "A harder search from other starts, begun on another potential, was made for 19 random cases of this sort (4 slower ones, on the less symmetric faces above all, had not ended, and may do worse). It changed 1 of 18 barriers by over 0.03 eV (+0.12 eV), and 3 more had a value in only one of the searches. Rearranged structures are only met by chance, and it met one over 0.1 eV below the usual search's lowest in 4 of those cases. In one its lowest site was 0.1 eV (3%) lower.", "Thicker or wider slabs of this sort weren't tried with an adatom."], "meanings": "An adsorption energy is from the clean slab and the free atom, and is negative where the atom binds. A barrier for hopping is the highest saddle on the lowest route that was found from the adatom's lowest site to a copy of it, less that site's energy. A structure counts as rearranged, and not as a site, if an atom of the slab has left its place, or if the adatom lies over 2 Å below where it would touch the slab from above (by covalent radii). The capping O isn't counted in that height, so a site may lie between the caps or under them. At a site no such O has come off the slab. Hydrogen isn't counted in that height, and at a site the hydrogens may have turned, and one may have left its atom, by up to 4.2 Å.", "doubts": ["Some of these results are doubtful; see the notes after them."], "energies_eV": {"barrier for hopping, in the easiest direction": {"r²SCAN+rVV10": 0.777, "rev-vdW-DF2": 0.628, "PBEsol": 0.811, "HSE06": 0.722}, "adsorption energy": {"r²SCAN+rVV10": -4.27, "rev-vdW-DF2": -4.233, "PBEsol": -5.163, "HSE06+D3(BJ)": -3.19}, "adsorption energy in a structure with a surface bond to H opened": {"r²SCAN+rVV10": -2.308, "rev-vdW-DF2": -1.913, "PBEsol": -2.177}}, "not_found": ["r²SCAN+rVV10 has no barrier for hopping in any other direction, as it didn't converge on a saddle at the top of the path."], "agreement_between_methods": ["The barrier for hopping spans 0.183 eV among these 4 methods, or 25% of their mean size.", "The adsorption energy spans 1.973 eV among these 4 methods, or 47% of their mean size.", "The adsorption energy in a structure with a surface bond to H opened spans 0.395 eV among these 3 methods, or 19% of their mean size.", "They agree on the sign of each energy that more than one of them gives."], "second_code": "r²SCAN+rVV10 single points in VASP, on our DFT code's structures in that functional, at 600 eV and with its own PAW datasets, put the barrier for hopping in the easiest direction at 0.777 eV. That is -0.000 eV (-0%) from our DFT code's, and VASP's largest force on a free atom is 0.03 eV/Å.", "rates_per_second": {"about": "At 25, 100, 250 and 400 °C, for crossing one copy of that saddle from the site that its barrier counts from, by transition-state theory with no tunnelling or recrossing. Every method takes r²SCAN+rVV10's prefactors, which treat the adatom alone, on a held slab, as a quantum harmonic oscillator. The prefactors haven't been checked against measurements, and an error of 0.1 eV in a barrier changes a rate 49-fold at 25 °C and 5.6-fold at 400 °C.", "hopping, in the easiest direction": {"prefactor": "4.2e12, 4.2e12, 4.2e12, 4.2e12 (from vibrations of 5.8, 6.4 and 8.2 THz at the site, and 7.9 and 9.0 THz across the saddle)", "r²SCAN+rVV10": "3.1e-1, 1.4e2, 1.4e5, 6.4e6", "rev-vdW-DF2": "1.0e2, 1.4e4, 3.8e6, 8.4e7", "PBEsol": "8.2e-2, 4.7e1, 6.5e4, 3.6e6", "HSE06": "2.6e0, 7.5e2, 4.7e5, 1.7e7", "fastest_over_slowest": "1.2e3, 3.0e2, 58, 23"}}, "routes_in_r²SCAN+rVV10": {"barrier for hopping, in the easiest direction": "The route runs along the dimer rows. On the corrected potential the route has 2 moves, of 0.0 and 3.8 Å, and advances by (2.7, 2.7) Å. A move of under 0.3 Å is the surface's own rearrangement, such as a dimer's flip."}, "sites_and_saddles_in_r²SCAN+rVV10": {"lowest site": {"nearest_neighbours_A": "1 Si at 2.18, 1 Si at 2.22, 1 Si at 2.30, 2 Si at 2.31, 2 Si at 2.35", "height_over_the_clean_slab's_outermost_atom_A": -2.39, "most_displaced_atom_of_the_slab_but_any_H_that_keeps_its_bond": "O, by 0.34 Å", "adatom's_Bader_charge_e": -0.61, "adatom's_Hirshfeld_moment_muB": 0.0, "highest_filled_and_lowest_empty_level_at_the_sampled_k_points_from_the_vacuum_eV": {"r²SCAN+rVV10": [-4.65, -3.41], "HSE06+D3(BJ)": [-4.94, -3.24]}, "atoms_around_the_adatom_A": "Ni 0.00 0.00 0.00; Si -1.41 1.41 -0.88; Si 1.45 -1.45 -0.84; Si 0.03 -0.03 -2.30; Si 0.46 2.22 0.42; Si -2.22 -0.45 0.43; Si 2.28 0.39 0.43; Si -0.39 -2.28 0.44; H 2.74 0.06 1.81; H -0.07 -2.74 1.82; O -2.75 -0.05 1.95; H -0.38 2.32 2.51; O 0.17 2.86 1.93; Si -1.32 -1.37 -3.63; Si 1.37 1.33 -3.63"}, "saddle of the hop in the easiest direction": {"energy_over_the_lowest_site_eV": 0.777, "place": "beneath the surface", "nearest_neighbours_A": "1 Si at 2.13, 1 Si at 2.16, 1 Si at 2.19, 1 Si at 2.29, 1 Si at 2.31", "height_over_the_clean_slab's_outermost_atom_A": -2.78, "most_displaced_atom_of_the_slab_but_any_H_that_keeps_its_bond": "O, by 0.60 Å", "adatom's_Bader_charge_e": -0.81, "adatom's_Hirshfeld_moment_muB": 0.0, "highest_filled_and_lowest_empty_level_at_the_sampled_k_points_from_the_vacuum_eV": {"r²SCAN+rVV10": [-4.86, -3.42], "HSE06+D3(BJ)": [-5.16, -3.28]}, "adatom's_rough_share_of_the_motion_along_the_path": 0.84, "atoms_around_the_adatom_A": "Ni 0.00 0.00 0.00; Si -0.52 1.85 0.92; Si 1.84 -0.61 0.93; Si -0.76 -0.78 -1.90; Si -2.20 0.59 -0.27; Si 0.62 -2.20 -0.33; Si 1.93 1.86 -1.88; H 2.23 -0.88 2.34; Si 0.58 0.56 -3.26; Si 0.65 3.28 -0.49; Si -1.28 -3.04 0.78; Si 3.31 0.60 -0.42; Si -3.04 -1.35 0.80; O -0.75 2.37 2.47; H -0.18 3.10 2.73; H -0.99 -3.42 2.19"}, "other site 1": {"energy_over_the_lowest_site_eV": 0.736, "nearest_neighbours_A": "2 H at 1.65, 2 Si at 2.19, 1 Si at 2.20", "height_over_the_clean_slab's_outermost_atom_A": -1.18, "most_displaced_atom_of_the_slab_but_any_H_that_keeps_its_bond": "O, by 0.25 Å", "adatom's_Bader_charge_e": -0.21, "adatom's_Hirshfeld_moment_muB": 0.0, "highest_filled_and_lowest_empty_level_at_the_sampled_k_points_from_the_vacuum_eV": {"r²SCAN+rVV10": [-4.79, -3.43]}, "atoms_around_the_adatom_A": "Ni 0.00 0.00 0.00; H 0.98 1.16 0.63; H -1.17 -0.97 0.64; Si 0.85 1.81 -0.89; Si -1.82 -0.85 -0.89; Si 0.01 -0.01 -2.20; Si -0.81 3.54 -0.84; Si -3.54 0.83 -0.84; Si 1.45 -1.45 -3.37; Si -1.31 1.32 -3.57; H -1.80 3.47 1.19"}, "structure with a surface bond to H opened": {"found": "Apart from the search, by a relaxation that began with the atom inside such a bond. Here one O–H bond has gone from 0.96 to 3.10 Å, with that H 1.52 Å from the adatom. Any other method relaxed this structure. The adatom then moved by 0.9 Å in PBEsol, so the methods' structures may differ.", "nearest_neighbours_A": "1 H at 1.52, 1 O at 1.82, 1 O at 2.07", "height_over_the_clean_slab's_outermost_atom_A": 0.5, "most_displaced_atom_of_the_slab_but_any_H_that_keeps_its_bond": "H, by 2.45 Å, with its neighbours 1 Ni at 1.52 Å", "adatom's_Hirshfeld_moment_muB": 1.68, "atoms_around_the_adatom_A": "Ni 0.00 0.00 0.00; H 0.76 0.04 1.31; O -0.89 -1.25 -0.98; O 1.37 1.13 -1.05; H 1.97 1.54 -0.40; Si -0.60 -1.81 -2.47; Si 2.04 0.82 -2.60; Si 0.28 -0.10 -3.84"}}, "clean_surface": {"band_edges_on_a_Γ_centred_2x2_mesh_from_the_vacuum_eV": {"r²SCAN+rVV10": [-4.86, -3.55], "HSE06+D3(BJ)": [-5.15, -3.41]}, "the_same_at_the_k_points_of_the_adatom's_runs,_which_can_miss_the_edges": {"r²SCAN+rVV10": [-4.92, -3.38], "HSE06+D3(BJ)": [-5.21, -3.23]}}, "free_atom": {"moment_muB": {"r²SCAN+rVV10": 2.0, "rev-vdW-DF2": 2.0, "PBEsol": 2.0, "HSE06+D3(BJ)": 2.0}}, "notes_on_the_results": {"doubts": ["The search's lowest site opens no bond of the surface's caps. A separate start, with the atom inside one of the surface's bonds to H, ended with one O–H bond open, 1.96 eV higher in r²SCAN+rVV10. That is only a local minimum, and other such structures, which can be far lower, weren't sought.", "The search in r²SCAN+rVV10 ended with a site or path that DFT hadn't converged and that might change a barrier.", "The search in r²SCAN+rVV10 stopped at its limit of paths or time, with rival routes untraced, so a barrier may be too high, and the direction that is called the easiest is only the easiest that was found.", "At the lowest site the atom lies within the top layers, with six or more of their atoms around it, so it is no ordinary adatom.", "The saddle of the hop in the easiest direction lies beneath the surface.", "For the free atom, the program warned in rev-vdW-DF2 that it couldn't confirm the electronic state as the lowest."]}, "run_times": ["r²SCAN+rVV10 relaxation of a clean slab in our DFT code (84 atoms): 84 s on 16 vCPUs (AMD EPYC).", "search for sites and paths on the learned potential PET-OMat-S v1.0.0 (85 atoms): 4,304 s on 8 vCPUs (AMD EPYC).", "r²SCAN+rVV10 single points that steer the search in our DFT code, 107 runs (85 atoms): 56 to 518 s each on 16 vCPUs (AMD EPYC, AMD EPYC 9755, Intel Xeon, Intel Xeon 6975P-C, Intel Xeon Platinum 8488C).", "search for sites and paths on the learned potential PET-MAD-S v1.6.0, corrected to the DFT points so far, 17 runs (85 atoms): 3,152 to 12,163 s each on 16 vCPUs (AMD EPYC, Intel Xeon).", "r²SCAN+rVV10 points that settle a minimum, and its search for lower states, in our DFT code, 7 runs (85 atoms): 177 to 762 s each on 16 vCPUs (AMD EPYC, AMD EPYC 9755, Intel Xeon, Intel Xeon 6975P-C, Intel Xeon Platinum 8488C).", "r²SCAN+rVV10 points that settle a saddle, and its search for lower states, in our DFT code, 16 runs (85 atoms): 238 to 855 s each on 16 vCPUs (AMD EPYC, AMD EPYC 9755, Intel Xeon, Intel Xeon 6975P-C, Intel Xeon Platinum 8488C).", "search for sites between the caps, on the learned potential PET-OMat-S v1.0.0 (85 atoms): 132 s on 16 vCPUs (Intel Xeon).", "search for sites between the caps, on the learned potential PET-MAD-S v1.6.0 (85 atoms): 200 s on 16 vCPUs (AMD EPYC).", "r²SCAN+rVV10 single points that steer the search in our DFT code, 12 runs (85 atoms): 11 to 26 s each on one H100.", "r²SCAN+rVV10 points that settle a saddle, and its search for lower states, in our DFT code, 2 runs (85 atoms): 32 to 53 s each on one H100.", "r²SCAN+rVV10 single point of a clean slab, with the search for lower states, in our DFT code (84 atoms): 50 s on 16 vCPUs (AMD EPYC).", "r²SCAN+rVV10 states of a free atom in our DFT code (1 atoms): 123 s on 8 vCPUs (AMD EPYC).", "r²SCAN+rVV10 single point of a clean slab, for its band edges, in our DFT code (84 atoms): 11 s on one H200.", "r²SCAN+rVV10 points that settle a minimum, and its search for lower states, in our DFT code, 3 runs (85 atoms): 51 to 58 s each on one H100.", "rev-vdW-DF2 relaxation of a clean slab in our DFT code, 2 runs (84 atoms): 27 to 84 s each on 16 vCPUs (AMD EPYC).", "rev-vdW-DF2 points that settle a minimum, and its search for lower states, in our DFT code, 3 runs (85 atoms): 53 to 72 s each on one H100.", "PBEsol relaxation of a clean slab in our DFT code, 2 runs (84 atoms): 25 to 59 s each on 16 vCPUs (AMD EPYC, Intel Xeon).", "PBEsol points that settle a minimum, and its search for lower states, in our DFT code, 3 runs (85 atoms): 55 to 85 s each on one H100.", "r²SCAN+rVV10 single points for the adatom's vibrations in our DFT code, 2 runs (85 atoms): 22 to 26 s each on one H100.", "rev-vdW-DF2 single point of a clean slab, with the search for lower states, in our DFT code (84 atoms): 55 s on 16 vCPUs (AMD EPYC).", "rev-vdW-DF2 states of a free atom in our DFT code (1 atoms): 324 s on 8 vCPUs (AMD EPYC).", "rev-vdW-DF2 points that settle a saddle, and its search for lower states, in our DFT code, 2 runs (85 atoms): 40 to 54 s each on one H100.", "PBEsol single point of a clean slab, with the search for lower states, in our DFT code (84 atoms): 62 s on 16 vCPUs (AMD EPYC).", "PBEsol states of a free atom in our DFT code (1 atoms): 27 s on 8 vCPUs (AMD EPYC).", "PBEsol points that settle a saddle, and its search for lower states, in our DFT code, 2 runs (85 atoms): 92 to 110 s each on one H100.", "HSE06+D3(BJ) single point of a clean slab, with the search for lower states, in our DFT code (84 atoms): 31 s on one H100.", "HSE06+D3(BJ) states of a free atom in our DFT code (1 atoms): 253 s on 8 vCPUs (AMD EPYC).", "HSE06+D3(BJ) single point of a clean slab, for its band edges, in our DFT code (84 atoms): 13 s on one H100.", "HSE06+D3(BJ) single points, with the search for lower states, in our DFT code (85 atoms): 49 s on one H100."]}